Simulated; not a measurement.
{"formula": "Ca4AgIn", "space_group": "P2_1/m", "property": "plasma frequency and Fermi velocity", "method": {"name": "r²SCAN", "program": "The DFT code and BoltzTraP2 26.3.1", "known_error": "In our tests on 28 metals, its plasma frequencies missed the measured ones by 13% in the median and were mostly too high, most of all in the magnets Fe and FeSn, at 1.7 and 2.6 times the measured."}, "notes": ["BoltzTraP2 interpolated the bands from 3150 irreducible k-points. The sums over the Fermi surface are at 300 K, without spin–orbit coupling. The plasma frequency is Drude's, unscreened. All electrons are taken to have one mean free path λ, which isn't calculated. Correlations that make electrons heavier are left out."], "values": {"plasma_frequency_eV": 2.27, "rms_fermi_velocity_1e5_m_per_s": 3.06, "resistivity_times_mean_free_path_1e-16_ohm_m2": 32.2, "lowest_plasma_frequency_eV": 2.03, "highest_plasma_frequency_eV": 2.54, "resistivity_times_mean_free_path_along_best_axis_1e-16_ohm_m2": 27.0, "resistivity_times_mean_free_path_along_worst_axis_1e-16_ohm_m2": 40.1}, "structure": {"cell": {"a": 5.769, "b": 7.403, "c": 8.99, "beta": 100.32}, "sites": [["Ca", "2e", 0.1526, 0.25, 0.0667], ["Ca", "2e", 0.7817, 0.25, 0.6245], ["Ca", "4f", 0.3148, 0.5131, 0.7344], ["Ag", "2e", 0.6329, 0.25, 0.9548], ["In", "2e", 0.2293, 0.25, 0.4238]], "relaxed_in": "r²SCAN", "starting_structure": "a calculated one from the Alexandria database"}, "ground_state": {"method": "r²SCAN", "program": "dft", "energy_above_hull_meV_per_atom": 70, "magnetic_order": "none"}, "notes_on_the_results": {"notes": ["The plasma frequency is 2.54 eV along b, 2.21 at 2° from the normal to the ab plane and 2.03 at 2° from a, with a root mean square of 2.27. On their own k-mesh, these sums have 0.66 states per eV and atom at the Fermi level.", "The resistivity times λ is 27.0 × 10⁻¹⁶ Ω m² along b, 32.0 at 3° from the normal to the ab plane and 40.1 at 3° from a, with a harmonic mean of 32.2."]}, "run_times": {"this_property": ["r²SCAN single point with band energies, 10 runs (12 atoms, 126 k-points): from 13 s (bands at 65 k-points) to 78 s (bands at 1,575 k-points) on 16 vCPUs (AMD EPYC), summing to 6.4 min.", "BoltzTraP2, band interpolation and Boltzmann transport, 5 runs (12 atoms, 8 bands): from 2 s (65 irreducible k-points) to 52 s (3,150 irreducible k-points) on 4 vCPUs (Intel Xeon), summing to 64 s.", "Together these used 1.8 vCPU-hours."]}}